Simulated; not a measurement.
{"series": "A free film of Hf0.5Zr0.5O2 with faces that come from the fluorite cube's {111}, 6 layers of cations thick, at its crystal's own lattice, bare", "what_changes": "the phase and its face", "about": "These values are gathered from the members' own records, and the series may have further members that aren't given here. A pair of members is compared in the methods that have both. The methods disagree on it if two put it in opposite orders, each by more than any stated margin, and it's otherwise too close to tell if one is within that margin. Signs are counted likewise. A percentage is null where the mean size is within the margin. Agreement between methods doesn't show that they're right.", "quantities": [{"quantity": "the mean surface energy of its two faces, in J/m²", "methods_and_checks": ["Single points, in VASP unless another code is named, on r²SCAN+rVV10 structures that the learned potential PET-MAD searched, at 0 K with static nuclei. One-shot HSE06 is HSE06's energy and levels on r²SCAN+rVV10's orbitals, without self-consistency. r²SCAN+rVV10's bare surface energies, as means over Wulff shapes, against 17 measured on oxides, nearly all by calorimetry on powders: 28% off on average (our mark is 25%), and 7 are too large in size; the changes between them are 79% off (mark 50%), and 37 of 49 go the right way. This missed our marks. The measurements disagree too: monoclinic ZrO2 has 3.45 J/m² by its heat of solution (Radha et al., 2009), and 1.93 by that of adsorbing water (Drazin and Castro, 2015). r²SCAN+rVV10's shifts of the outer atoms, against 18 from diffraction on TiO2, Al2O3, MgO and ZnO: 64% off on average (our mark is 40%), and 12 are too large in size; 16 of 18 have the right sign. This missed our marks. A search with twice the effort, from another seed, found a lower form, by over 0.02 J/m², in 0 of 40 bare films that keep their phase. The largest gain was 0.00 J/m², or 0% of their mean surface energy. The records give the forms so found, but a film with no such start may have missed as much."], "members": [{"member": "monoclinic (P2₁/c), (-111)", "r²SCAN+rVV10": 1.429, "r²SCAN": 1.196, "PBEsol": 1.126, "LDA": 1.34, "one-shot HSE06": 1.083}, {"member": "monoclinic (P2₁/c), (111)", "r²SCAN+rVV10": 1.645, "r²SCAN": 1.411, "PBEsol": 1.341, "LDA": 1.582, "one-shot HSE06": 1.295}, {"member": "polar orthorhombic (Pca2₁), (111)", "note": "Its faces have over 11 μC/cm² of uncancelled charge."}, {"member": "tetragonal (P4₂/nmc), (101)", "r²SCAN+rVV10": 1.509, "r²SCAN": 1.277, "PBEsol": 1.217, "LDA": 1.443, "one-shot HSE06": 1.177}], "agreement": {"margin": 0.02, "all methods": {"on_each_member's_sign": {"agree": 3, "disagree": 0}, "on_each_pair's_order": {"agree": 3, "disagree": 0}}, "r²SCAN against r²SCAN+rVV10": {"on_each_member's_sign": {"agree": 3, "disagree": 0}, "on_each_pair's_order": {"agree": 3, "disagree": 0}, "mean_difference": -0.233, "mean_absolute_difference_as_percent_of_the_mean_size": 15.3, "mean_absolute_difference_in_changes_between_members_as_percent_of_their_mean_size": 0.9}, "PBEsol against r²SCAN+rVV10": {"on_each_member's_sign": {"agree": 3, "disagree": 0}, "on_each_pair's_order": {"agree": 3, "disagree": 0}, "mean_difference": -0.3, "mean_absolute_difference_as_percent_of_the_mean_size": 19.6, "mean_absolute_difference_in_changes_between_members_as_percent_of_their_mean_size": 5.6}, "LDA against r²SCAN+rVV10": {"on_each_member's_sign": {"agree": 3, "disagree": 0}, "on_each_pair's_order": {"agree": 3, "disagree": 0}, "mean_difference": -0.0727, "mean_absolute_difference_as_percent_of_the_mean_size": 4.8, "mean_absolute_difference_in_changes_between_members_as_percent_of_their_mean_size": 12.0}, "one-shot HSE06 against r²SCAN+rVV10": {"on_each_member's_sign": {"agree": 3, "disagree": 0}, "on_each_pair's_order": {"agree": 3, "disagree": 0}, "mean_difference": -0.343, "mean_absolute_difference_as_percent_of_the_mean_size": 22.4, "mean_absolute_difference_in_changes_between_members_as_percent_of_their_mean_size": 8.3}}}, {"quantity": "the film's energy over the compound's usual crystal, in meV per cation", "methods_and_checks": ["Single points, in VASP unless another code is named, on r²SCAN+rVV10 structures that the learned potential PET-MAD searched, at 0 K with static nuclei. One-shot HSE06 is HSE06's energy and levels on r²SCAN+rVV10's orbitals, without self-consistency. r²SCAN+rVV10's bare surface energies, as means over Wulff shapes, against 17 measured on oxides, nearly all by calorimetry on powders: 28% off on average (our mark is 25%), and 7 are too large in size; the changes between them are 79% off (mark 50%), and 37 of 49 go the right way. This missed our marks. The measurements disagree too: monoclinic ZrO2 has 3.45 J/m² by its heat of solution (Radha et al., 2009), and 1.93 by that of adsorbing water (Drazin and Castro, 2015). r²SCAN+rVV10's shifts of the outer atoms, against 18 from diffraction on TiO2, Al2O3, MgO and ZnO: 64% off on average (our mark is 40%), and 12 are too large in size; 16 of 18 have the right sign. This missed our marks. A search with twice the effort, from another seed, found a lower form, by over 0.02 J/m², in 0 of 40 bare films that keep their phase. The largest gain was 0.00 J/m², or 0% of their mean surface energy. The records give the forms so found, but a film with no such start may have missed as much."], "members": [{"member": "monoclinic (P2₁/c), (-111)", "r²SCAN+rVV10": 326.7, "r²SCAN": 273.5, "PBEsol": 257.5, "LDA": 306.4, "one-shot HSE06": 247.6}, {"member": "monoclinic (P2₁/c), (111)", "r²SCAN+rVV10": 419.2, "r²SCAN": 359.4, "PBEsol": 341.6, "LDA": 403.0, "one-shot HSE06": 330.0}, {"member": "polar orthorhombic (Pca2₁), (111)", "note": "Its faces have over 11 μC/cm² of uncancelled charge.", "r²SCAN+rVV10": 438.6, "r²SCAN": 395.3, "PBEsol": 381.0, "LDA": 425.8, "one-shot HSE06": 378.2}, {"member": "tetragonal (P4₂/nmc), (101)", "r²SCAN+rVV10": 448.7, "r²SCAN": 413.6, "PBEsol": 392.1, "LDA": 423.0, "one-shot HSE06": 401.8}], "agreement": {"margin": 3.0, "all methods": {"on_each_member's_sign": {"agree": 4, "disagree": 0}, "on_each_pair's_order": {"agree": 5, "disagree": 0, "too_close_to_tell": 1}}, "r²SCAN against r²SCAN+rVV10": {"on_each_member's_sign": {"agree": 4, "disagree": 0}, "on_each_pair's_order": {"agree": 6, "disagree": 0}, "mean_difference": -47.8, "mean_absolute_difference_as_percent_of_the_mean_size": 11.7, "mean_absolute_difference_in_changes_between_members_as_percent_of_their_mean_size": 21.8}, "PBEsol against r²SCAN+rVV10": {"on_each_member's_sign": {"agree": 4, "disagree": 0}, "on_each_pair's_order": {"agree": 6, "disagree": 0}, "mean_difference": -65.2, "mean_absolute_difference_as_percent_of_the_mean_size": 16.0, "mean_absolute_difference_in_changes_between_members_as_percent_of_their_mean_size": 19.4}, "LDA against r²SCAN+rVV10": {"on_each_member's_sign": {"agree": 4, "disagree": 0}, "on_each_pair's_order": {"agree": 5, "disagree": 0, "too_close_to_tell": 1}, "mean_difference": -18.8, "mean_absolute_difference_as_percent_of_the_mean_size": 4.6, "mean_absolute_difference_in_changes_between_members_as_percent_of_their_mean_size": 11.1}, "one-shot HSE06 against r²SCAN+rVV10": {"on_each_member's_sign": {"agree": 4, "disagree": 0}, "on_each_pair's_order": {"agree": 6, "disagree": 0}, "mean_difference": -68.9, "mean_absolute_difference_as_percent_of_the_mean_size": 16.9, "mean_absolute_difference_in_changes_between_members_as_percent_of_their_mean_size": 37.8}}}, {"quantity": "the film's gap, in eV", "methods_and_checks": ["Single points, in VASP unless another code is named, on r²SCAN+rVV10 structures that the learned potential PET-MAD searched, at 0 K with static nuclei. One-shot HSE06 is HSE06's energy and levels on r²SCAN+rVV10's orbitals, without self-consistency. The crystals' ionisation energies in HSE06, one-shot or self-consistent, against 9 from photoemission on oxides and GaN: 7% off on average (our mark is 10%), and 3 are too large in size; the changes between them are 71% off (mark 50%), and 24 of 27 go the right way. This missed our marks. A search with twice the effort, from another seed, found a lower form, by over 0.02 J/m², in 0 of 40 bare films that keep their phase. The largest gain was 0.00 J/m², or 0% of their mean surface energy. The records give the forms so found, but a film with no such start may have missed as much. One-shot gaps are wider than self-consistent ones by 10% in TiO2, 32% in CeO2, and within 5% of them in our other compounds that had both."], "members": [{"member": "monoclinic (P2₁/c), (-111)", "r²SCAN+rVV10": 3.95, "one-shot HSE06": 5.15}, {"member": "monoclinic (P2₁/c), (111)", "r²SCAN+rVV10": 4.21, "one-shot HSE06": 5.41}, {"member": "polar orthorhombic (Pca2₁), (111)", "note": "Its faces have over 11 μC/cm² of uncancelled charge.", "r²SCAN+rVV10": 2.41, "one-shot HSE06": 3.61}, {"member": "tetragonal (P4₂/nmc), (101)", "r²SCAN+rVV10": 4.37, "one-shot HSE06": 5.63}], "agreement": {"margin": 0.05, "one-shot HSE06 against r²SCAN+rVV10": {"on_each_member's_sign": {"agree": 4, "disagree": 0}, "on_each_pair's_order": {"agree": 6, "disagree": 0}, "mean_difference": 1.21, "mean_absolute_difference_as_percent_of_the_mean_size": 32.5, "mean_absolute_difference_in_changes_between_members_as_percent_of_their_mean_size": 2.9}}}, {"quantity": "the crystal's ionisation energy through the film's faces, as their mean, in eV", "methods_and_checks": ["Single points, in VASP unless another code is named, on r²SCAN+rVV10 structures that the learned potential PET-MAD searched, at 0 K with static nuclei. One-shot HSE06 is HSE06's energy and levels on r²SCAN+rVV10's orbitals, without self-consistency. The crystals' ionisation energies in HSE06, one-shot or self-consistent, against 9 from photoemission on oxides and GaN: 7% off on average (our mark is 10%), and 3 are too large in size; the changes between them are 71% off (mark 50%), and 24 of 27 go the right way. This missed our marks. A search with twice the effort, from another seed, found a lower form, by over 0.02 J/m², in 0 of 40 bare films that keep their phase. The largest gain was 0.00 J/m², or 0% of their mean surface energy. The records give the forms so found, but a film with no such start may have missed as much. One-shot gaps are wider than self-consistent ones by 10% in TiO2, 32% in CeO2, and within 5% of them in our other compounds that had both."], "members": [{"member": "monoclinic (P2₁/c), (-111)", "r²SCAN+rVV10": 7.21, "one-shot HSE06": 7.94}, {"member": "monoclinic (P2₁/c), (111)", "r²SCAN+rVV10": 7.3, "one-shot HSE06": 8.03}, {"member": "polar orthorhombic (Pca2₁), (111)", "note": "Its faces have over 11 μC/cm² of uncancelled charge."}, {"member": "tetragonal (P4₂/nmc), (101)", "r²SCAN+rVV10": 7.62, "one-shot HSE06": 8.32}], "agreement": {"margin": 0.05, "one-shot HSE06 against r²SCAN+rVV10": {"on_each_member's_sign": {"agree": 3, "disagree": 0}, "on_each_pair's_order": {"agree": 3, "disagree": 0}, "mean_difference": 0.72, "mean_absolute_difference_as_percent_of_the_mean_size": 9.8, "mean_absolute_difference_in_changes_between_members_as_percent_of_their_mean_size": 7.3}}}, {"quantity": "the mean surface stress, in N/m", "methods_and_checks": ["Single points, in VASP unless another code is named, on r²SCAN+rVV10 structures that the learned potential PET-MAD searched, at 0 K with static nuclei. One-shot HSE06 is HSE06's energy and levels on r²SCAN+rVV10's orbitals, without self-consistency. It hasn't been checked against measurements. A search with twice the effort, from another seed, found a lower form, by over 0.02 J/m², in 0 of 40 bare films that keep their phase. The largest gain was 0.00 J/m², or 0% of their mean surface energy. The records give the forms so found, but a film with no such start may have missed as much."], "members": [{"member": "monoclinic (P2₁/c), (-111)", "r²SCAN+rVV10": 2.99}, {"member": "monoclinic (P2₁/c), (111)", "r²SCAN+rVV10": 3.29}, {"member": "polar orthorhombic (Pca2₁), (111)", "note": "Its faces have over 11 μC/cm² of uncancelled charge."}, {"member": "tetragonal (P4₂/nmc), (101)", "r²SCAN+rVV10": 5.29}]}]}